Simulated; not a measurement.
{"material": "amorphous SiO₂/largely crystalline HfO₂ with an oxide layer of Ac, at 10.9×10¹⁴ cations/cm²", "family": "thinner and thicker dipole layers between amorphous silica and largely crystalline hafnia", "design": {"dopant": "Ac", "codopant": null, "share": 50, "cations": 12}, "added_cations_1e14_per_cm2": {"Ac": 10.88}, "method": "Learned potentials made this structure. NEP89 quenched the two films, and PET-MAD relaxed them, and then, with every mass set to 25 u, melted the middle of the stack at 5000 K, held it at 3200 K for 4.5 ps, cooled it to 1400 K in 9 ps and then to 100 K, and relaxed it. r²SCAN at 500 eV (PAW, Γ point, dipole correction) then relaxed it for up to 12 steps, towards 0.12 eV/Å. Atoms tagged 0 stayed where the potentials put them, and those tagged 2 moved as one body. The undoped stacks' and crystalline oxides' values were calculated beforehand in the DFT code, with the same PAW files. A threshold shift is the vacuum step of a blank, which is the same stack with a layer of HfO₂, less this stack's. The blank's layer has as many cations as this one. What HSE06 adds to the blank is taken from a blank with eight. No cell was tested for whether bonds still join the silica to the hafnia.", "check_against_measurements": "At this dose the method failed its check. With La, Al and Y, mean shifts from the blank were 0.37 V off, where predicting no shift gives 0.29, though the three came out in the measured order. From the stack with no layer, which wasn't the check's zero, they were 0.20 V off. The measured values were interpolated or scaled from other doses, and the other elements and quantities are unchecked at this one. No measured shift was compared for Ac.", "limits": "There is no silicon channel, gate metal or fixed charge, and the layer was put at the interface by hand. The potentials have no explicit long-range electrostatics. PET-MAD's energies favour large dipoles more than r²SCAN's do, so it probably exaggerates differences between layers. The slab's free faces can set its gap. The melt's height is fixed by an assumed volume for each oxide, which the added thickness mostly repeats.", "note": "This is one small glass. Its step scatters from glass to glass by 0.6 to 1.2 V, depending on the layer, so only the mean of many is a prediction. A state's shares are as the DFT code divides it among the atoms, and another division would give other shares.", "zero_of_the_shifts": "The blank only adds HfO₂ to HfO₂, which should shift nothing, yet its vacuum step lies 0.41 ± 0.05 V from that of the stack with no layer, for an unknown cause. So the zero of these shifts is unsure by about that much, and those from the blank were mostly more negative than the measured ones.", "threshold_shift_of_all_cells_V": {"mean": -0.761, "standard_error": 0.081, "cells": 127, "mean_from_the_stack_with_no_layer": -0.349}, "r2SCAN": {"vacuum_step_hafnia_less_silica_eV": -0.535, "slab_gap_eV": 4.05, "highest_filled_state_shares": {"O": 0.92, "Si": 0.01, "Hf": 0.01, "Ac": 0.06}, "lowest_empty_state_shares": {"O": 0.62, "Si": 0.06, "Hf": 0.1, "Ac": 0.22}, "threshold_shift_V": -0.513, "largest_force_left_eV_per_angstrom": 0.052, "dopants": {"Ac": {"effective_coordination_number": 5.95, "oxygen_bond_angstrom": 2.536, "share_of_its_oxygens_on_Si": 0.36, "share_of_its_oxygens_on_Hf": 0.69}}, "Si_O_Si_bridges": 41, "oxygens_on_one_Si": 14, "O_O_bonds": 0}, "structure_from_the_learned_potentials": {"cell_angstrom": [10.5, 10.5, 32.0], "elements": "O O Si O O Si O O O O Si Si O Si O O Si Si Si O Si O O O Si Si O O O O Si Si O O O O Si O O O O O Si O Si Si O Si O O O O Si O O O O O O O O Si O Si Si Si O O Si O O O O O Hf O O O O O O Hf Hf Hf Hf O Hf Hf O O O O O O O Hf O Hf O O O O O O Hf O Hf Hf O O Hf O Hf O O O O O Hf Hf Hf O O Hf O O O Hf O O O Hf Hf O O Hf O O O O Hf Hf O O Ac Ac O Ac Ac Ac O O O O Ac Ac O Ac O O Ac O O O O Ac O O O O O Ac O Ac", "tags": "100111001101111001110010100101000110100000010100001100010110011111110101211221212111122111112222212112211222112221221111111122221112212212112222111111111111111111111111111111", "positions_angstrom": [[2.333, 6.109, 11.844], [4.109, 6.675, 7.571], [1.584, 4.051, 8.094], [5.262, 7.653, 17.352], [6.622, 4.145, 11.097], [2.597, 4.784, 11.055], [2.352, 7.379, 5.818], [8.678, 5.124, 7.711], [5.122, 2.867, 9.254], [8.823, 3.566, 9.818], [1.629, 8.667, 6.538], [8.264, 4.293, 11.158], [3.306, 4.831, 15.302], [0.836, 8.804, 9.624], [7.538, 9.401, 10.184], [1.655, 8.47, 8.165], [7.398, 9.168, 8.627], [3.235, 3.364, 15.944], [6.211, 10.473, 16.964], [2.342, 3.422, 11.969], [3.836, 0.393, 6.396], [2.869, 3.189, 7.626], [1.612, 9.07, 13.716], [0.127, 3.354, 7.93], [1.425, 9.858, 12.359], [7.943, 5.652, 6.347], [7.91, 9.407, 5.527], [10.4, 7.626, 10.286], [6.96, 10.434, 7.707], [1.837, 9.213, 10.891], [5.672, 6.67, 7.991], [6.789, 10.482, 6.086], [5.194, 10.15, 5.846], [10.325, 10.138, 9.543], [6.595, 10.144, 12.48], [5.534, 3.272, 6.752], [9.53, 7.098, 11.584], [0.074, 8.82, 6.05], [6.182, 8.06, 8.687], [6.534, 6.389, 6.66], [7.602, 4.289, 5.475], [2.514, 9.981, 6.144], [3.943, 3.288, 6.397], [5.636, 0.634, 10.236], [9.007, 8.393, 6.253], [6.979, 0.196, 11.033], [3.984, 0.674, 8.002], [2.973, 6.073, 6.565], [8.116, 2.613, 7.378], [3.692, 1.853, 5.642], [0.516, 1.843, 10.809], [1.815, 4.425, 9.671], [9.042, 3.619, 8.226], [3.614, 4.779, 5.743], [7.008, 1.477, 5.442], [4.219, 4.878, 10.778], [8.846, 6.849, 5.7], [8.426, 8.129, 12.227], [6.028, 9.619, 15.56], [8.65, 8.45, 7.851], [5.913, 5.393, 8.959], [4.454, 1.395, 9.385], [8.379, 1.081, 10.976], [9.948, 0.624, 10.804], [2.048, 1.952, 11.39], [5.454, 4.236, 9.991], [8.768, 3.86, 12.579], [3.113, 1.542, 10.252], [7.038, 2.917, 6.212], [10.295, 6.558, 12.881], [1.665, 5.462, 7.316], [2.203, 0.794, 12.536], [0.527, 6.002, 26.552], [9.773, 4.037, 20.862], [3.066, 4.298, 22.401], [8.168, 7.743, 24.543], [5.447, 0.748, 24.738], [1.682, 5.528, 21.611], [8.212, 2.491, 26.497], [3.83, 9.58, 22.69], [0.522, 2.502, 26.557], [0.166, 1.991, 21.156], [0.257, 5.719, 20.082], [5.911, 7.405, 15.457], [5.556, 2.34, 21.129], [0.52, 9.505, 26.558], [6.92, 4.242, 26.125], [5.498, 6.076, 21.013], [9.512, 2.366, 22.907], [0.17, 5.35, 15.588], [7.109, 5.686, 22.17], [1.439, 7.493, 19.562], [8.168, 4.24, 24.539], [8.212, 9.488, 26.503], [5.447, 4.248, 24.735], [1.67, 7.753, 26.129], [0.197, 0.75, 24.741], [2.922, 0.855, 22.424], [2.917, 7.759, 24.542], [4.469, 4.165, 20.885], [1.723, 3.029, 16.552], [8.167, 0.74, 24.545], [5.447, 7.751, 24.737], [7.103, 2.779, 22.277], [0.179, 4.269, 17.208], [0.195, 7.752, 24.742], [4.332, 2.498, 25.024], [6.918, 7.743, 26.128], [0.472, 2.014, 19.195], [4.073, 7.37, 20.344], [1.668, 0.752, 26.132], [8.217, 5.987, 26.498], [9.583, 2.497, 25.026], [1.533, 4.738, 18.755], [5.771, 2.496, 26.552], [2.963, 9.504, 26.502], [9.519, 6.012, 22.944], [6.742, 7.867, 20.89], [8.507, 4.251, 22.451], [8.311, 7.542, 22.215], [1.08, 8.616, 17.964], [9.382, 7.194, 20.578], [4.201, 7.882, 14.511], [8.032, 0.749, 22.443], [2.918, 4.251, 24.539], [2.968, 6.003, 26.493], [2.965, 2.506, 26.5], [9.585, 5.997, 25.026], [8.932, 9.422, 22.786], [9.71, 9.099, 17.695], [1.216, 0.232, 21.651], [9.581, 9.5, 25.029], [6.916, 0.743, 26.129], [4.208, 2.487, 22.915], [5.774, 5.996, 26.549], [4.335, 5.999, 25.02], [4.158, 6.021, 22.8], [0.197, 4.247, 24.741], [3.921, 1.073, 20.622], [1.904, 2.733, 21.826], [1.672, 4.25, 26.127], [4.33, 9.5, 25.027], [5.77, 9.496, 26.555], [2.918, 0.757, 24.545], [1.998, 6.535, 14.171], [2.264, 7.836, 22.102], [4.737, 0.286, 17.571], [6.585, 3.601, 17.471], [8.326, 9.659, 14.1], [8.992, 0.917, 18.294], [10.303, 10.274, 12.195], [9.06, 3.154, 17.147], [6.802, 5.653, 16.247], [2.096, 7.652, 16.611], [2.763, 1.906, 18.616], [7.871, 7.306, 18.256], [8.982, 0.899, 20.703], [5.215, 9.522, 19.958], [4.111, 3.629, 17.381], [6.423, 2.217, 19.395], [6.139, 7.32, 11.647], [9.672, 5.718, 18.307], [6.457, 6.486, 13.606], [7.158, 1.217, 16.551], [3.752, 1.993, 15.299], [3.395, 10.051, 15.443], [6.283, 0.389, 21.652], [6.093, 5.553, 19.177], [2.021, 10.306, 17.684], [7.996, 7.862, 15.425], [7.008, 9.722, 18.204], [3.573, 6.112, 18.073], [8.452, 5.956, 10.977], [8.605, 5.451, 14.4]]}, "structure_after_r2SCAN": {"cell_angstrom": [10.5, 10.5, 32.0], "elements": "O O Si O O Si O O O O Si Si O Si O O Si Si Si O Si O O O Si Si O O O O Si Si O O O O Si O O O O O Si O Si Si O Si O O O O Si O O O O O O O O Si O Si Si Si O O Si O O O O O Hf O O O O O O Hf Hf Hf Hf O Hf Hf O O O O O O O Hf O Hf O O O O O O Hf O Hf Hf O O Hf O Hf O O O O O Hf Hf Hf O O Hf O O O Hf O O O Hf Hf O O Hf O O O O Hf Hf O O Ac Ac O Ac Ac Ac O O O O Ac Ac O Ac O O Ac O O O O Ac O O O O O Ac O Ac", "tags": "100111001101111001110010100101000110100000010100001100010110011111110101211221212111122111112222212112211222112221221111111122221112212212112222111111111111111111111111111111", "positions_angstrom": [[2.633, 6.128, 11.68], [4.109, 6.675, 7.571], [1.584, 4.051, 8.094], [5.714, 7.343, 17.198], [6.713, 4.131, 11.066], [2.668, 4.715, 10.997], [2.352, 7.379, 5.818], [8.678, 5.124, 7.711], [5.371, 2.748, 9.165], [8.819, 3.426, 9.782], [1.629, 8.667, 6.538], [8.357, 4.189, 11.142], [3.814, 4.621, 15.122], [0.889, 8.775, 9.632], [7.618, 9.386, 10.161], [1.655, 8.47, 8.165], [7.398, 9.168, 8.627], [3.839, 3.1, 15.658], [6.748, 10.121, 16.774], [2.282, 3.435, 11.984], [3.836, 0.393, 6.396], [2.869, 3.189, 7.626], [2.013, 8.946, 13.599], [0.127, 3.354, 7.93], [1.646, 9.782, 12.31], [7.943, 5.652, 6.347], [7.91, 9.407, 5.527], [10.498, 7.569, 10.251], [6.96, 10.434, 7.707], [1.985, 9.192, 10.804], [5.672, 6.67, 7.991], [6.789, 10.482, 6.086], [5.194, 10.15, 5.846], [10.373, 10.095, 9.57], [6.638, 10.017, 12.512], [5.534, 3.272, 6.752], [9.633, 7.018, 11.556], [0.074, 8.82, 6.05], [6.182, 8.06, 8.687], [6.534, 6.389, 6.66], [7.602, 4.289, 5.475], [2.514, 9.981, 6.144], [3.943, 3.288, 6.397], [5.676, 0.537, 10.27], [9.007, 8.393, 6.253], [7.034, 0.096, 11.086], [3.984, 0.674, 8.002], [2.973, 6.073, 6.565], [8.116, 2.613, 7.378], [3.692, 1.853, 5.642], [0.596, 1.765, 10.822], [1.79, 4.418, 9.66], [9.042, 3.619, 8.226], [3.614, 4.779, 5.743], [7.008, 1.477, 5.442], [4.248, 4.528, 10.691], [8.846, 6.849, 5.7], [8.506, 8.021, 12.164], [6.385, 9.286, 15.399], [8.65, 8.45, 7.851], [5.913, 5.393, 8.959], [4.557, 1.361, 9.391], [8.47, 0.954, 11.123], [10.037, 0.541, 10.87], [2.122, 1.941, 11.392], [5.575, 4.139, 9.938], [8.899, 3.591, 12.485], [3.226, 1.66, 10.242], [7.038, 2.917, 6.212], [10.526, 6.525, 12.799], [1.665, 5.462, 7.316], [2.362, 0.754, 12.489], [1.255, 5.486, 26.324], [10.496, 3.536, 20.666], [3.783, 3.799, 22.153], [8.895, 7.227, 24.315], [6.175, 0.232, 24.51], [2.413, 5.022, 21.342], [8.94, 1.976, 26.27], [4.553, 9.087, 22.478], [1.25, 1.986, 26.329], [0.877, 1.467, 20.943], [0.934, 5.214, 19.819], [6.392, 7.064, 15.318], [6.304, 1.862, 20.874], [1.248, 8.989, 26.331], [7.648, 3.727, 25.897], [6.2, 5.612, 20.806], [10.23, 1.848, 22.699], [0.702, 4.98, 15.398], [7.847, 5.169, 21.914], [2.136, 7.008, 19.269], [8.895, 3.725, 24.312], [8.94, 8.972, 26.276], [6.174, 3.732, 24.507], [2.397, 7.237, 25.902], [0.925, 0.234, 24.513], [3.67, 0.367, 22.176], [3.645, 7.243, 24.315], [5.164, 3.66, 20.644], [2.348, 2.627, 16.245], [8.895, 0.224, 24.317], [6.174, 7.235, 24.509], [7.826, 2.276, 22.067], [0.78, 3.812, 16.94], [0.923, 7.237, 24.515], [5.059, 1.983, 24.796], [7.646, 7.228, 25.9], [1.106, 1.57, 19.0], [4.737, 6.882, 20.195], [2.395, 0.237, 25.905], [8.944, 5.471, 26.27], [10.311, 1.981, 24.799], [2.16, 4.214, 18.508], [6.498, 1.98, 26.324], [3.691, 8.988, 26.275], [10.236, 5.5, 22.742], [7.431, 7.385, 20.701], [9.233, 3.745, 22.222], [9.022, 7.037, 21.976], [1.722, 8.276, 17.764], [10.145, 6.748, 20.405], [4.82, 7.675, 14.007], [8.73, 0.243, 22.213], [3.646, 3.735, 24.311], [3.696, 5.487, 26.265], [3.693, 1.99, 26.273], [10.313, 5.481, 24.798], [9.649, 8.916, 22.598], [10.335, 8.652, 17.522], [1.989, -0.299, 21.373], [10.309, 8.984, 24.802], [7.644, 0.227, 25.902], [4.956, 1.992, 22.698], [6.502, 5.481, 26.321], [5.063, 5.484, 24.793], [4.893, 5.485, 22.616], [0.925, 3.732, 24.513], [4.638, 0.645, 20.38], [2.585, 2.216, 21.71], [2.4, 3.734, 25.9], [5.058, 8.984, 24.8], [6.498, 8.98, 26.328], [3.646, 0.241, 24.318], [2.355, 6.346, 14.075], [2.917, 7.355, 21.859], [5.338, 0.105, 17.386], [7.195, 3.198, 17.225], [8.558, 9.609, 14.049], [9.585, 0.491, 18.088], [10.508, 10.165, 12.22], [9.678, 2.697, 16.817], [7.358, 5.357, 16.172], [2.649, 7.323, 16.373], [3.418, 1.604, 18.401], [8.494, 6.88, 18.046], [9.722, 0.345, 20.521], [5.824, 9.036, 19.725], [4.72, 3.289, 17.102], [7.252, 1.807, 19.176], [6.022, 7.23, 11.916], [10.256, 5.182, 18.14], [6.856, 6.037, 13.555], [7.808, 0.726, 16.214], [4.421, 1.804, 14.911], [3.93, 9.91, 15.149], [6.992, -0.083, 21.396], [6.744, 5.114, 18.978], [2.615, 9.982, 17.421], [8.363, 7.628, 15.291], [7.564, 9.331, 17.966], [4.149, 5.7, 17.908], [8.696, 5.788, 10.954], [9.042, 5.172, 14.283]]}, "run_times": ["melt and quench of 2 cells with the learned potential PET-MAD, 64 runs (174 atoms): 2,699 to 5,147 s each on 4 vCPUs (AMD EPYC, Intel Xeon).", "r²SCAN relaxation, 128 runs (174 atoms): 419 to 4,135 s each on 16 vCPUs (AMD EPYC, Intel Xeon).", "a step, with no result as it stopped with an error, 8 runs: 7 to 9 s each on 16 vCPUs (AMD EPYC, Intel Xeon)."]}